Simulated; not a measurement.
{"formula": "SbO(AsO4)", "space_group": "P2_12_12_1", "property": "point defect", "of": {"defect": "W on Sb's site"}, "method": {"name": "HSE06 supercell at one k-point, with the atoms held where r²SCAN left them after a search in PBEsol, and corrected for its size", "program": "VASP 6.6.1, with our DFT code for the band gap and the permittivities, and pydefect 0.10.1 for the correction", "known_error": "Twenty donors' levels were 0.13 eV from measured ones on average, but the eight deeper than 0.1 eV were 0.3 off and the worst 1.2."}, "notes": ["Charges from +1 to −1 were calculated, in a supercell of 56 atoms whose images lie 9.8 Å apart. There, at one mean-value k-point, away from Γ, VASP relaxed eleven defect structures with PBEsol, and then, with r²SCAN, the best at each charge that the defect held. A relaxation stops, often at its first step in the second functional, once it is predicted to gain under 4 meV more in the first or 8 meV in the second, and that gain is counted. One that runs out of steps may have up to 50 meV left. The size correction (after Kumagai and Oba) uses a static permittivity of 6.5 to 8.4 by axis.", "Only the nearest neighbours are listed, so longer bonds may be left out.", "Spin–orbit coupling is left out, though it is strong in the 5d shell of W, so any level or spin that involves that shell is less sure.", "The remaining notes are on the crystal's structure and ground state.", "The gap in r²SCAN is typically 20 to 30% too narrow, by our tests."], "caution": "Some of these results are doubtful; see the notes after them.", "structure": {"cell": {"a": 4.923, "b": 8.789, "c": 9.215}, "sites": [["Sb", "4a", 0.1171, 0.152, 0.3972], ["As", "4a", 0.1069, 0.5291, 0.7879], ["O", "4a", 0.0503, 0.5011, 0.9675], ["O", "4a", 0.0797, 0.8243, 0.0283], ["O", "4a", 0.1778, 0.6123, 0.2454], ["O", "4a", 0.1869, 0.0201, 0.8061], ["O", "4a", 0.2226, 0.706, 0.7494]], "relaxed_in": "r²SCAN", "starting_structure": "a calculated one from the Materials Project"}, "values": {"host_band_gap_eV": 3.97, "stable_charges": [1, 0], "further_charges_may_be_stable": true, "transition_levels": [{"charges": "+1/0", "above_valence_band_eV": 3.35, "below_conduction_band_eV": 0.62}]}, "ground_state": {"method": "r²SCAN", "program": "our DFT code", "energy_above_hull_meV_per_atom": 0, "magnetic_order": "none"}, "notes_on_the_results": {"notes": ["VASP then ran HSE06 on two of the defect's structures and on the perfect cell, with the atoms held. Those are the states that were stable in r²SCAN or might become so, with any other spin that lay lowest in PBEsol but that neither of the two could hold, and the hybrid hasn't tested any other charge. The valence-band top is the perfect cell's highest level, moved by r²SCAN's step from its k-point to the true top, and the gap of 4.0 eV is HSE06's by our DFT code. These values leave out spin–orbit coupling, which hardly changes the ground state's gap.", "As the Fermi level rises through the gap, the defect's charge goes from +1 to 0. (+1/0) lies 3.35 eV above the valence-band top and 0.62 eV below the conduction-band bottom. No negative state was found to be stable in the gap (but no starting structure put a second electron into the first one's distortion).", "Counting from the valence-band top, the study from r²SCAN's energies, in the same gap, has (+1/0) at 3.00 eV. That study's energy at a charge of 0 isn't plain r²SCAN's, whose self-interaction tends to spread a carrier. The trapped electron's energy is taken from its orbital, as calculated in the same structure without that carrier.", "At a charge of +1, it has 6 O at 1.83 to 1.96 Å, where Sb had 6 O at 1.92 to 2.01 Å. At a charge of 0, with one unpaired electron and 84% of the atoms' spin on one W, it has 6 O at 1.86 to 2.00 Å, where Sb had 6 O at 1.92 to 2.01 Å.", "With self-interaction taken out, the study in r²SCAN traps an electron 0.96 eV from the conduction-band bottom, at a charge of 0. Methods can differ by half an eV or more on such a carrier, even on one structure.", "Where W has a partly filled d or f shell, its levels are less sure, since its structures and spins come from semilocal functionals, and a hybrid too can misplace such a shell. At a charge of −1 the extra electrons spread widely from each of the search's usual starting structures that settled in PBEsol, whose conduction band lies too low. So four distorted starting structures were relaxed again at a k-point where that band lies 0.69 eV higher. None gave a settled structure with those electrons localised in the gap. A DX centre isn't ruled out.", "HSE06 often makes so wide a gap too narrow, by a few tenths of an eV or, in the widest, by over 2 eV, so levels may lie further from one edge or both than is given, and one just inside the true gap may be missed.", "The remaining notes are on the crystal's structure and ground state.", "Only estimates put some other structures of this formula higher, so one may still be lower. They rest partly on a stored DFT result in our DFT code's r²SCAN+rVV10, shifted by a fit to the scale of our DFT code's r²SCAN, and partly on a structure that a learned potential relaxed, and DFT didn't."]}, "run_times": {"this_property": ["Our DFT code, r²SCAN single point (28 atoms, 24 k-points): 16 s on 4 vCPUs (AMD EPYC).", "Our DFT code, HSE06 single point with band energies (28 atoms, 45 k-points, bands at 1 k-point): 3.5 min on 16 vCPUs (AMD EPYC).", "Our DFT code, r²SCAN single point with band energies (28 atoms, 54 k-points, bands at 4 k-points): 37 s on 4 vCPUs (AMD EPYC).", "Our DFT code, r²SCAN DFPT Γ-point phonons, permittivity and Born charges with their ground state (28 atoms, 54 k-points, further k-points of its own for the field's response): 2.5 min on 16 vCPUs (AMD EPYC).", "pydefect, finite-size charge corrections, 18 runs: 2 to 4 s each on 4 vCPUs (AMD EPYC), summing to 53 s.", "Its runs, timed or not, include those on the perfect crystal, and the semilocal search for the defect's structures."]}}